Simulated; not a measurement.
{"formula": "Au4Sb", "space_group": "Imma", "property": "electric field gradients and quadrupole couplings", "method": {"name": "r²SCAN", "program": "dft", "known_error": "These runs use's own PAW data, which differ from the ground state's."}, "notes": ["The gradients are for atoms at rest. Vzz is the tensor's principal value of largest size. A coupling is the size of eQVzz/h, for the isotope's tabulated quadrupole moment Q (Stone, IAEA, INDC(NDS)-0833, 2021). A site's number counts its element's sites in the structure's order.", "Spin–orbit coupling is left out, which can move the gradients at and beside Au and Sb. In our tests it moved some heavy elements' by next to nothing, and Bi's in Bi₂Se₃ by over half.", "The remaining notes are on the crystal's structure and ground state.", "Another structure of this formula, one from Alexandria in space group I4/m, lies 27 meV per atom below the crystal."], "caution": "Some of these results are doubtful; see the notes after them.", "structure": {"cell": {"a": 4.686, "b": 5.778, "c": 14.335}, "sites": [["Au", "4a", 0, 0, 0], ["Au", "4e", 0, 0.25, 0.3758], ["Au", "8h", 0, 0.0004, 0.8045], ["Sb", "4e", 0, 0.25, 0.5877]], "relaxed_in": "r²SCAN", "starting_structure": "a calculated one from the Alexandria database"}, "values": {"sites": {"Au1": {"Vzz_1e21_V_per_m2": 11.1, "asymmetry": 0.43, "Vzz_axis": "along a", "isotope": "197Au", "quadrupole_coupling_size_MHz": 147, "highest_NQR_line_MHz": 75.6}, "Au2": {"Vzz_1e21_V_per_m2": -3.6, "asymmetry": 0.23, "Vzz_axis": "along a", "isotope": "197Au", "quadrupole_coupling_size_MHz": 47.7, "highest_NQR_line_MHz": 24.0}, "Au3": {"Vzz_1e21_V_per_m2": 1.4, "asymmetry": 0.69, "Vzz_axis": "at 78° to its shortest bond (to Au)", "isotope": "197Au", "quadrupole_coupling_size_MHz": 18.5, "highest_NQR_line_MHz": 9.99}, "Sb": {"Vzz_1e21_V_per_m2": -7.19, "asymmetry": 0.24, "isotope": "121Sb", "quadrupole_coupling_size_MHz": 94.4, "highest_NQR_line_MHz": 28.0}}}, "ground_state": {"method": "r²SCAN", "program": "dft", "energy_above_hull_meV_per_atom": 136, "magnetic_order": "none"}, "notes_on_the_results": {"notes": ["At Au3, a coarser mesh of k-points changes the gradient by 9%.", "By Löwdin's projections in the DFT code, Au1's d orbitals hold 9.74 electrons, and dxy + dx²−y² − (dxz + dyz)/2 − dz² is +0.02, with z along the axis of Vzz; Au2's d orbitals hold 9.74 electrons, and dxy + dx²−y² − (dxz + dyz)/2 − dz² is −0.05, with z along the axis of Vzz; Au3's d orbitals hold 9.76 electrons, and dxy + dx²−y² − (dxz + dyz)/2 − dz² is −0.02, with z along the axis of Vzz. These counts move charge from anions to cations, so they compare only between sites with like neighbours, and to about 0.03 electron. A positive imbalance makes Vzz more positive, but uneven p orbitals, which aren't counted, often outweigh it.", "The gradient at Au1, Au2 and Au3 is less sure than the known error says. Those of linear gold(I) were 11 to 38% too small, and those of square-planar gold(III) up to 1.9 mm/s off, most of all where the measured one is near zero.", "At Sb, a coarser mesh of k-points may change the gradient by up to a quarter, or by 0.04 × 10²¹ V/m² where it is small."]}, "run_times": {"this_property": ["r²SCAN single point with electric field gradients (10 atoms, 1,920 k-points): 61 s on 16 vCPUs (Intel Xeon).", "r²SCAN single point with electric field gradients on a coarser k-mesh as a check (10 atoms, 1,125 k-points): 2.3 min on 4 vCPUs (Intel Xeon).", "r²SCAN single point (10 atoms, 480 k-points): 1.7 min on 4 vCPUs (Intel Xeon).", "Together these used 32 vCPU-minutes."]}}